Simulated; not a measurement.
{"formula": "SrZnNiF6", "space_group": "P-31c", "property": "phonon spectrum", "method": {"name": "harmonic phonons by finite displacements in r²SCAN+U", "program": "The DFT code for the forces and phonopy 4.13 for the interpolation, with our own scripts for the force constants and sums", "known_error": "In our tests of r²SCAN on magnetic insulators, mostly with a U, the highest optical frequency at Γ, without any longitudinal shift, was typically 1% from the measured one and at worst 35% (17 crystals), and the entropy, which lacks the spins' part, up to 22% too low (4)."}, "notes": ["The force constants are from frozen waves at 4 distinct wavevectors, on a superlattice that is at least 10 Å across.", "The LO–TO splitting is from Born charges and ε∞ found by perturbation theory with PBEsol+U, on the crystal as relaxed in PBEsol+U, with a U of 6.2 eV on Ni, so the longitudinal modes and the highest frequency are less sure than the rest.", "The optical frequencies at Γ are without the shift of the longitudinal modes.", "The sums over the modes are given whether or not the crystal survives to each temperature, and leave out anharmonicity, thermal expansion and the spins' part.", "An instability between the calculated wavevectors could be missed, as could a weak one to a uniform strain.", "The Debye temperature is that of a Debye spectrum with the same mean frequency, and can lie far from the usual one, which rests on the sound waves.", "The dispersion's lines are in the reciprocal axes of the conventional cell, and run from Γ up to the wave that doubles the primitive cell. A point with * is interpolated, which is least sure for the lowest branches, and can make a real mode imaginary. At ζ = 0 the longitudinal modes have their shift for that direction.", "The remaining notes are on the crystal's structure and ground state.", "In our tests on five chlorides and bromides, the gap in r²SCAN with a U was up to 1.5 eV too narrow. We have tested no fluoride, whose gap may be several eV too narrow.", "r²SCAN+U can choose the wrong magnetic order, or give one to a crystal that really has none."], "caution": "The crystal's structure or ground state is in some doubt; see the notes after the results.", "structure": {"cell": {"a": 5.279, "c": 10.448}, "sites": [["Sr", "2b", 0, 0, 0], ["Zn", "2c", "1/3", "2/3", 0.25], ["Ni", "2d", "2/3", "1/3", 0.25], ["F", "12i", 0.0031, 0.3658, 0.6434]], "relaxed_in": "r²SCAN+U (U = 2.4 eV on Ni)", "starting_structure": "a calculated one from the Alexandria database"}, "values": {"has_imaginary_modes": false, "highest_frequency_cm-1": 482, "optical_frequencies_at_gamma_cm-1": [78, 78, 95, 95, 105, 105, 120, 120, 134, 134, 136, 136, 140, 146, 169, 185, 185, 192, 194, 194, 211, 215, 235, 243, 243, 243, 243, 267, 267, 271, 271, 328, 328, 330, 330, 347, 347, 348, 354, 354, 356, 386, 413, 413, 415, 418, 418, 419, 457, 465, 477], "highest_longitudinal_frequency_at_gamma_cm-1": 482, "frequencies_at_zone_boundary_cm-1": {"M": [29, 48, 60, 67, 88, 95, 101, 101, 108, 108, 120, 128, 139, 142, 144, 149, 156, 161, 162, 188, 191, 198, 203, 203, 205, 226, 235, 242, 247, 249, 271, 273, 284, 290, 321, 337, 339, 343, 346, 356, 368, 368, 376, 380, 385, 388, 405, 413, 438, 440, 440, 450, 456, 456], "A": [47, 47, 47, 47, 66, 66, 123, 123, 123, 123, 128, 128, 128, 128, 141, 141, 148, 148, 189, 189, 189, 189, 202, 202, 232, 232, 243, 243, 243, 243, 269, 269, 269, 269, 329, 329, 329, 329, 350, 350, 350, 350, 358, 358, 415, 415, 415, 415, 417, 417, 460, 460, 482, 482], "L": [51, 51, 69, 69, 77, 77, 101, 101, 112, 112, 122, 122, 138, 138, 152, 152, 155, 155, 171, 171, 194, 194, 201, 201, 226, 226, 238, 238, 246, 246, 271, 271, 288, 288, 329, 329, 343, 343, 346, 346, 365, 365, 383, 383, 384, 384, 412, 412, 439, 439, 446, 446, 453, 453]}, "dispersion_cm-1": {"(ζ, 0, 0)": {"ζ = 0": [0, 0, 0, 78, 78, 95, 95, 105, 105, 120, 121, 134, 134, 136, 140, 146, 154, 169, 185, 192, 194, 194, 196, 211, 215, 235, 243, 243, 243, 245, 267, 269, 271, 271, 328, 328, 330, 330, 347, 348, 354, 354, 356, 386, 409, 413, 415, 418, 418, 419, 457, 465, 471, 477], "ζ = 1/4*": [31, 56, 59, 74, 82, 91, 96, 99, 106, 108, 122, 126, 130, 139, 139, 144, 151, 159, 181, 190, 195, 200, 209, 212, 219, 224, 234, 237, 240, 249, 269, 272, 279, 286, 322, 323, 335, 338, 347, 352, 358, 362, 365, 384, 397, 409, 410, 415, 429, 430, 453, 454, 459, 467], "ζ = 1/2": [29, 48, 60, 67, 88, 95, 101, 101, 108, 108, 120, 128, 139, 142, 144, 149, 156, 161, 162, 188, 191, 198, 203, 203, 205, 226, 235, 242, 247, 249, 271, 273, 284, 290, 321, 337, 339, 343, 346, 356, 368, 368, 376, 380, 385, 388, 405, 413, 438, 440, 440, 450, 456, 456]}, "(ζ, ζ, 0)": {"ζ = 0": [0, 0, 0, 78, 78, 95, 95, 105, 105, 120, 121, 134, 134, 136, 140, 146, 154, 169, 185, 192, 194, 194, 196, 211, 215, 235, 243, 243, 243, 245, 267, 269, 271, 271, 328, 328, 330, 330, 347, 348, 354, 354, 356, 386, 409, 413, 415, 418, 418, 419, 457, 465, 471, 477], "ζ = 1/3*": [64, 64, 79, 79, 83, 83, 88, 88, 97, 99, 116, 119, 119, 142, 156, 156, 166, 166, 175, 175, 200, 200, 208, 208, 211, 213, 231, 231, 236, 252, 264, 270, 299, 299, 334, 334, 336, 343, 345, 345, 371, 375, 377, 377, 385, 385, 407, 407, 438, 442, 442, 451, 452, 452], "ζ = 1/2": [29, 48, 60, 67, 88, 95, 101, 101, 108, 108, 120, 128, 139, 142, 144, 149, 156, 161, 162, 188, 191, 198, 203, 203, 205, 226, 235, 242, 247, 249, 271, 273, 284, 290, 321, 337, 339, 343, 346, 356, 368, 368, 376, 380, 385, 388, 405, 413, 438, 440, 440, 450, 456, 456]}, "(0, 0, ζ)": {"ζ = 0": [0, 0, 0, 78, 78, 95, 105, 105, 120, 120, 129, 134, 134, 136, 136, 140, 146, 169, 185, 185, 192, 194, 194, 211, 215, 241, 243, 243, 243, 243, 267, 267, 271, 271, 328, 328, 330, 330, 347, 347, 354, 354, 356, 359, 413, 413, 415, 418, 418, 419, 457, 465, 477, 482], "ζ = 1/4*": [24, 24, 36, 67, 67, 87, 113, 113, 121, 121, 131, 131, 133, 134, 134, 140, 145, 161, 186, 186, 193, 193, 195, 208, 221, 239, 243, 243, 243, 243, 267, 267, 270, 270, 329, 329, 329, 329, 348, 348, 353, 353, 357, 359, 413, 413, 416, 417, 417, 418, 458, 463, 480, 482], "ζ = 1/2": [47, 47, 47, 47, 66, 66, 123, 123, 123, 123, 128, 128, 128, 128, 141, 141, 148, 148, 189, 189, 189, 189, 202, 202, 232, 232, 243, 243, 243, 243, 269, 269, 269, 269, 329, 329, 329, 329, 350, 350, 350, 350, 358, 358, 415, 415, 415, 415, 417, 417, 460, 460, 482, 482]}}, "density_of_states": {"bin_width_cm-1": 25, "percent_of_modes": [0, 2, 5, 6, 8, 7, 6, 6, 7, 8, 4, 3, 2, 8, 6, 5, 6, 5, 6, 0]}, "mean_frequency_cm-1": 249, "mean_frequency_by_element_cm-1": {"Sr": 136, "Zn": 193, "Ni": 237, "F": 278}, "debye_temperature_of_the_mean_frequency_K": 477, "widest_gap_cm-1": 21, "branch_groups": [{"branches": 30, "range_cm-1": [0, 254], "kinetic_energy_percent": {"F": 51, "Sr": 19, "Zn": 16, "Ni": 13}}, {"branches": 4, "range_cm-1": [263, 299], "kinetic_energy_percent": {"F": 93}}, {"branches": 20, "range_cm-1": [320, 482], "kinetic_energy_percent": {"F": 85}}], "zero_point_energy_meV_per_atom": 46.2, "vibrational_free_energy_meV_per_atom": {"50 K": 46, "100 K": 43, "200 K": 30, "298 K": 7, "600 K": -103, "1000 K": -306}, "vibrational_entropy_J_per_K_mol_atoms": {"50 K": 2.3, "100 K": 7.6, "200 K": 18.1, "298 K": 26.2, "600 K": 42.4, "1000 K": 54.8}, "isochoric_heat_capacity_J_per_K_mol_atoms": {"50 K": 4.7, "100 K": 11.1, "200 K": 18.8, "298 K": 21.7, "600 K": 24.1, "1000 K": 24.6}, "isochoric_specific_heat_at_298_K_J_per_g_K": 0.6, "mean_on_site_force_constant_N_per_m": {"Sr": 121, "Zn": 186, "Ni": 247, "F": 103}, "rms_displacement_along_one_axis_at_298_K_Å": {"Sr": 0.097, "Zn": 0.098, "Ni": 0.093, "F": 0.127}, "rms_displacement_along_one_axis_at_0_K_Å": {"Sr": 0.042, "Zn": 0.044, "Ni": 0.043, "F": 0.067}, "rms_displacement_by_axis_at_298_K_Å": {"Sr": {"c": 0.083, "perpendicular to c": 0.104}, "Zn": {"c": 0.11, "perpendicular to c": 0.091}, "Ni": {"c": 0.103, "perpendicular to c": 0.087}, "F": {"c": 0.134, "perpendicular to c": 0.123}}}, "ground_state": {"method": "r²SCAN+U", "program": "dft", "energy_above_hull_meV_per_atom": 13, "magnetic_order": "ferromagnetic", "kind_of_order_is_decided_in_this_method": false}, "notes_on_the_results": {"notes": ["The zone's boundary is listed only where a wave doubles the cell. The softest mode there has 40% of its kinetic energy on Sr, 34% on F, 16% on Zn and 10% on Ni, and moves the atoms mostly perpendicular to c.", "The forces are those of its calculated ferromagnetic order at 0 K.", "The remaining notes are on the crystal's structure and ground state.", "The magnetic order is undecided, since the lowest states are too close to rank with confidence.", "The gap depends on the order: in r²SCAN+U and on the same k-points, another state, with opposed spins and no net moment, has a gap that is 0.05 eV wider."]}, "run_times": {"this_property": ["r²SCAN+U single point (18 atoms, 96 k-points, spin-polarised): 32 s on 4 vCPUs (AMD EPYC).", "r²SCAN+U single point, 47 runs (spin-polarised): from 21 s (18 atoms, 96 k-points) to 79 s (36 atoms, 48 k-points) on 16 vCPUs (AMD EPYC), summing to 44 min.", "PBEsol+U single point, 2 runs (18 atoms, spin-polarised): 11 s (48 k-points) and 36 s (196 k-points) on 4 vCPUs (AMD EPYC).", "PBEsol+U relaxation (18 atoms, 48 k-points, spin-polarised, 5 steps): 17 s on 4 vCPUs (AMD EPYC).", "PBEsol+U single point with band energies, 3 runs (18 atoms, 196 k-points, spin-polarised): from 11 s (bands at 15 k-points) to 13 s (bands at 36 k-points) on 16 vCPUs (AMD EPYC), summing to 36 s.", "PBEsol+U DFPT permittivity and Born charges with their ground state (18 atoms, 48 k-points, further k-points of its own for the field's response, spin-polarised): 31 s on 16 vCPUs (AMD EPYC).", "phonopy, phonon spectrum and thermal properties from given force constants (18 atoms): 6 s on 4 vCPUs (AMD EPYC).", "phonopy, phonon density of states from given force constants (18 atoms): 3 s on 4 vCPUs (AMD EPYC).", "phonopy, phonon dispersion from given force constants (18 atoms): 2 s on 4 vCPUs (AMD EPYC).", "Together these used 12 vCPU-hours."]}}